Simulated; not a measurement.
{"formula": "Rb2Li2SiO4", "space_group": "P-1", "property": "point defect", "of": {"defect": "Rb on Li's site", "site": ["Li", "2i", 0.1971, 0.593, 0.4197]}, "method": {"name": "HSE06 supercell at one k-point, with the atoms held where r²SCAN left them after a search in PBEsol, and corrected for its size", "program": "VASP 6.6.1, with our DFT code for the band gap and the permittivities, and pydefect 0.10.1 for the correction", "known_error": "This sort of defect wasn't checked systematically, but donors' levels deeper than 0.1 eV were 0.3 eV from measured ones on average, and anion vacancies' 0.5 eV; it binds localised holes less deeply than our study in r²SCAN, by up to 2 eV in the widest gaps."}, "notes": ["An electron that might trap itself beside it wasn't sought.", "The remaining notes are on the crystal's structure and ground state.", "The gap in r²SCAN is typically 20 to 30% too narrow, by our tests."], "caution": "Some of these results are doubtful; see the notes after them.", "structure": {"cell": {"a": 5.458, "b": 5.634, "c": 8.672, "alpha": 83.65, "beta": 74.92, "gamma": 85.94}, "sites": [["Rb", "2i", 0.025, 0.1521, 0.2651], ["Rb", "2i", 0.2911, 0.7256, 0.0205], ["Li", "2i", 0.1971, 0.593, 0.4197], ["Li", "2i", 0.4287, 0.1857, 0.4387], ["Si", "2i", 0.3535, 0.3137, 0.72], ["O", "2i", 0.1398, 0.3581, 0.6128], ["O", "2i", 0.2298, 0.2057, 0.9023], ["O", "2i", 0.4196, 0.8663, 0.3807], ["O", "2i", 0.4994, 0.5598, 0.7191]], "relaxed_in": "r²SCAN", "starting_structure": "a calculated one from the Materials Project"}, "values": {"stable_charges": null, "transition_levels": null}, "ground_state": {"method": "r²SCAN", "program": "our DFT code", "energy_above_hull_meV_per_atom": 0, "magnetic_order": "none"}, "notes_on_the_results": {"notes": ["Charges from +2 to −2 were calculated, in a supercell of 72 atoms whose images lie 10.3 Å apart. There, at one mean-value k-point, away from Γ, VASP relaxed 17 defect structures with PBEsol, and then, with r²SCAN, the best at each charge that the defect held. A relaxation stops, often at its first step in the second functional, once it is predicted to gain under 4 meV more in the first or 8 meV in the second, and that gain is counted. One that runs out of steps may have up to 50 meV left. The size correction (after Kumagai and Oba) uses a static permittivity of 7.0 to 9.9 by axis. Of two sites it is on the one that is lowest at a charge of 0, by 0.18 eV in PBEsol. Its other charges were started only there, and on another site its levels may differ.", "VASP then ran HSE06 on two of the defect's structures and on the perfect cell, with the atoms held. Those are the states that were stable in r²SCAN or might become so, and the hybrid hasn't tested any other charge. The valence-band top is the perfect cell's highest level, moved by r²SCAN's step from its k-point to the true top, and the gap of 5.7 eV is HSE06's by our DFT code.", "Its levels in HSE06 aren't settled, since the study in r²SCAN, with self-interaction taken out, traps a hole on it, and the hybrid binds it less than that study does, and by under 0.6 eV if at all, on a structure from that study.", "Counting from the valence-band top, the study from r²SCAN's energies, in the same gap, has (+1/0) at 1.28 eV. That study's energy at a charge of +1 isn't plain r²SCAN's, whose self-interaction tends to spread a carrier. The trapped hole's energy is taken from its orbital, as calculated in the same structure without that carrier.", "These further numbers aren't settled. By HSE06's own states, at +1 and 0, (+1/0) lies 0.37 eV above the valence-band top."]}, "run_times": {"this_property": ["Our DFT code, r²SCAN single point (18 atoms, 36 k-points): 9 s on 4 vCPUs (Intel Xeon).", "Our DFT code, HSE06 single point with band energies (18 atoms, 24 k-points, bands at 1 k-point): 49 s on 16 vCPUs (AMD EPYC).", "Our DFT code, r²SCAN single point with band energies (18 atoms, 84 k-points, bands at 4 k-points): 8 s on 16 vCPUs (Intel Xeon).", "Our DFT code, r²SCAN DFPT Γ-point phonons, permittivity and Born charges with their ground state (18 atoms, 36 k-points, further k-points of its own for the field's response): 1.7 min on 4 vCPUs (Intel Xeon 6975P-C).", "pydefect, finite-size charge corrections, 22 runs: 2 to 4 s each on 4 vCPUs, summing to 64 s.", "Its runs, timed or not, include those on the perfect crystal, and the semilocal search for the defect's structures."]}}